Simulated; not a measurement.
{"material": "Si₀.₃₇₅Ge₀.₆₂₅/Si₀.₉₆₈₇₅Sn₀.₀₃₁₂₅ on Si₀.₅Ge₀.₅(001)", "family": "junctions of silicon, germanium and tin", "design": {"substrate": "Si0.5Ge0.5", "face": "001", "first": "Si0.375Ge0.625", "second": "Si0.96875Sn0.03125"}, "junction": "Si₀.₃₇₅Ge₀.₆₂₅/Si₀.₉₆₈₇₅Sn₀.₀₃₁₂₅ on Si₀.₅Ge₀.₅(001)", "substrate": "Si0.5Ge0.5", "face": "001", "method": "VASP. Each layer is strained to the substrate's lattice and relaxed in r²SCAN+rVV10. Its band edges are HSE06's, plus the shift that spin–orbit coupling gives the valence edge in r²SCAN. A superlattice of the two, relaxed in r²SCAN, lines them up. An alloy's conduction edge is the centre of its lowest unfolded valley. Its valence edge comes from the centre of its cell's three top levels, split again by the standard three-band formula, with its parents' calculated splitting under this strain and the cell's own strength of spin–orbit coupling.", "check_against_measurements": {"summary": "Against 19 measured junctions on (001), the barrier for holes missed by 0.10 eV on average, which passed narrowly. Most were measured by only one laboratory each, 17 have pure silicon as one side, and only three differ in tin, by up to 10%. The four barriers for electrons all join silicon to alloys with at most 35% germanium, so those in germanium-rich or tin alloys are unchecked, as are junctions of germanium with its tin alloys, the (110) face and the gaps.", "properties": {"barrier for holes": {"bar": "met", "least_change_taken_as_resolved": "0.2 eV"}, "barrier for electrons": {"bar": "missed, with only four measured junctions against the six needed, though those were 0.05 eV off on average", "least_change_taken_as_resolved": "0.2 eV"}}}, "limits": "The atoms are at rest and the interfaces abrupt. Each layer is taken as coherent and uniform, whether or not it could be grown so. This method's gaps are mostly too small, by up to about 0.3 eV in cubic III–V compounds, 0.5 in cubic II–VI ones and 0.9 in ZnO, so it can close a narrow gap that is really open. Against the centre of the top levels in cells of 256 atoms, in r²SCAN without spin–orbit coupling, an alloy's valence edge was mostly within 0.04 eV, but up to 0.12 too low in alloys of very unlike anions, whose highest, partly localised level lay up to 0.18 above it. The small cell also mixes the valleys, so the conduction edge can lie 0.3 eV above the cell's lowest level, and is then uncertain by about 0.1.", "definition": "A barrier is the step in energy that a carrier meets in passing from the first layer into the second, as the mean of the superlattice's two interfaces. For electrons it is the second layer's conduction edge less the first's, and for holes the first layer's valence edge less the second's.", "barriers_eV": {"HSE06": {"electrons": -0.472, "holes": 0.298}, "HSE06 with spin–orbit coupling": {"electrons": -0.472, "holes": 0.36}}, "alignment_as_calculated": "of type II, with electrons in the second layer and holes in the first, whose edges lie 0.46 eV apart", "first_layer": {"material": "Si0.375Ge0.625", "cell": "one special quasirandom structure of 32 atoms", "unstrained_a_by_Vegards_law_A": 5.568, "mean_strain_in_plane_percent": -0.48, "strain_along_growth_axis_percent": 0.1, "mean_tensile_stress_in_plane_GPa": -0.6, "mean_bond_lengths_A": {"Ge–Ge": 2.434, "Si–Ge": 2.393, "Si–Si": 2.361}, "band_gap_eV": {"HSE06": 1.005, "HSE06 with spin–orbit coupling": 0.936}, "HSE06_valleys_above_conduction_edge_eV": {"Δ": [0.0, 0.0, 0.02], "X": [0.12, 0.11, 0.11], "L": [0.3, 0.26, 0.3, 0.31], "Γ": [1.15]}, "splitting_of_top_two_valence_bands_from_its_parents_under_this_strain_eV": 0.042, "small_cells_own_highest_level_above_the_valence_edge_eV": 0.0, "structure_before_relaxing": {"cell_A": [[7.836, 0.0, 0.0], [0.0, 7.836, 0.0], [0.0, 0.0, 11.187]], "symbols": ["Si", "Ge", "Ge", "Ge", "Ge", "Ge", "Si", "Ge", "Si", "Ge", "Si", "Ge", "Ge", "Ge", "Ge", "Ge", "Si", "Si", "Si", "Ge", "Ge", "Ge", "Ge", "Si", "Si", "Ge", "Ge", "Si", "Ge", "Si", "Ge", "Si"], "positions_A": [[0.0, 0.0, 0.699], [1.959, 0.0, 2.098], [1.959, 1.959, 3.496], [0.0, 1.959, 4.894], [0.0, 0.0, 6.293], [1.959, 0.0, 7.691], [1.959, 1.959, 9.089], [0.0, 1.959, 10.488], [0.0, 3.918, 0.699], [1.959, 3.918, 2.098], [1.959, 5.877, 3.496], [0.0, 5.877, 4.894], [0.0, 3.918, 6.293], [1.959, 3.918, 7.691], [1.959, 5.877, 9.089], [0.0, 5.877, 10.488], [3.918, 0.0, 0.699], [5.877, 0.0, 2.098], [5.877, 1.959, 3.496], [3.918, 1.959, 4.894], [3.918, 0.0, 6.293], [5.877, 0.0, 7.691], [5.877, 1.959, 9.089], [3.918, 1.959, 10.488], [3.918, 3.918, 0.699], [5.877, 3.918, 2.098], [5.877, 5.877, 3.496], [3.918, 5.877, 4.894], [3.918, 3.918, 6.293], [5.877, 3.918, 7.691], [5.877, 5.877, 9.089], [3.918, 5.877, 10.488]]}, "structure_after_relaxing": {"cell_A": [[7.836, 0.0, 0.0], [0.0, 7.836, 0.0], [0.0, 0.0, 11.148]], "symbols": ["Si", "Ge", "Ge", "Ge", "Ge", "Ge", "Si", "Ge", "Si", "Ge", "Si", "Ge", "Ge", "Ge", "Ge", "Ge", "Si", "Si", "Si", "Ge", "Ge", "Ge", "Ge", "Si", "Si", "Ge", "Ge", "Si", "Ge", "Si", "Ge", "Si"], "positions_A": [[-0.025, 0.001, 0.723], [1.97, -0.03, 2.063], [1.962, 1.964, 3.459], [-0.035, 1.96, 4.843], [0.005, 0.003, 6.277], [1.972, 0.028, 7.7], [1.99, 1.957, 9.104], [0.023, 1.959, 10.479], [0.003, 3.918, 0.708], [1.97, 3.95, 2.061], [1.988, 5.873, 3.48], [0.024, 5.875, 4.85], [-0.026, 3.915, 6.295], [1.971, 3.892, 7.699], [1.985, 5.881, 9.11], [-0.013, 5.878, 10.502], [3.943, 0.004, 0.677], [5.867, 0.024, 2.057], [5.872, 1.934, 3.431], [3.952, 1.959, 4.842], [3.913, -0.024, 6.24], [5.864, -0.008, 7.676], [5.846, 1.986, 9.075], [3.898, 1.96, 10.478], [3.915, 3.915, 0.662], [5.867, 3.892, 2.056], [5.848, 5.903, 3.454], [3.897, 5.875, 4.847], [3.944, 3.941, 6.258], [5.865, 3.925, 7.676], [5.849, 5.849, 9.081], [3.929, 5.877, 10.5]]}}, "second_layer": {"material": "Si0.96875Sn0.03125", "cell": "one special quasirandom structure of 32 atoms", "unstrained_a_by_Vegards_law_A": 5.466, "mean_strain_in_plane_percent": 1.37, "strain_along_growth_axis_percent": -1.08, "mean_tensile_stress_in_plane_GPa": 2.4, "mean_bond_lengths_A": {"Si–Si": 2.371, "Si–Sn": 2.53}, "band_gap_eV": {"HSE06": 0.831, "HSE06 with spin–orbit coupling": 0.824}, "HSE06_valleys_above_conduction_edge_eV": {"Δ": [0.24, 0.24, 0.0], "X": [0.35, 0.35, 0.15], "L": [1.05, 1.05, 1.05, 1.05], "Γ": [2.16]}, "splitting_of_top_two_valence_bands_from_its_parents_under_this_strain_eV": 0.152, "small_cells_own_highest_level_above_the_valence_edge_eV": -0.023, "structure_before_relaxing": {"cell_A": [[7.836, 0.0, 0.0], [0.0, 7.836, 0.0], [0.0, 0.0, 10.793]], "symbols": ["Si", "Si", "Si", "Si", "Si", "Si", "Si", "Si", "Si", "Si", "Si", "Si", "Si", "Si", "Si", "Si", "Si", "Si", "Si", "Si", "Si", "Si", "Si", "Si", "Si", "Si", "Si", "Si", "Si", "Sn", "Si", "Si"], "positions_A": [[0.0, 0.0, 0.675], [1.959, 0.0, 2.024], [1.959, 1.959, 3.373], [0.0, 1.959, 4.722], [0.0, 0.0, 6.071], [1.959, 0.0, 7.42], [1.959, 1.959, 8.769], [0.0, 1.959, 10.118], [0.0, 3.918, 0.675], [1.959, 3.918, 2.024], [1.959, 5.877, 3.373], [0.0, 5.877, 4.722], [0.0, 3.918, 6.071], [1.959, 3.918, 7.42], [1.959, 5.877, 8.769], [0.0, 5.877, 10.118], [3.918, 0.0, 0.675], [5.877, 0.0, 2.024], [5.877, 1.959, 3.373], [3.918, 1.959, 4.722], [3.918, 0.0, 6.071], [5.877, 0.0, 7.42], [5.877, 1.959, 8.769], [3.918, 1.959, 10.118], [3.918, 3.918, 0.675], [5.877, 3.918, 2.024], [5.877, 5.877, 3.373], [3.918, 5.877, 4.722], [3.918, 3.918, 6.071], [5.877, 3.918, 7.42], [5.877, 5.877, 8.769], [3.918, 5.877, 10.118]]}, "structure_after_relaxing": {"cell_A": [[7.836, 0.0, 0.0], [0.0, 7.836, 0.0], [0.0, 0.0, 10.814]], "symbols": ["Si", "Si", "Si", "Si", "Si", "Si", "Si", "Si", "Si", "Si", "Si", "Si", "Si", "Si", "Si", "Si", "Si", "Si", "Si", "Si", "Si", "Si", "Si", "Si", "Si", "Si", "Si", "Si", "Si", "Sn", "Si", "Si"], "positions_A": [[0.019, 0.0, 0.704], [1.959, 0.0, 2.028], [1.959, 1.94, 3.351], [0.02, 1.941, 4.703], [0.003, -0.0, 6.085], [1.959, -0.0, 7.434], [1.959, 1.956, 8.784], [0.018, 1.939, 10.166], [-0.001, 3.918, 0.676], [1.959, 3.918, 2.024], [1.959, 5.896, 3.351], [0.02, 5.895, 4.703], [0.115, 3.918, 5.985], [1.959, 3.918, 7.429], [1.959, 5.88, 8.784], [0.018, 5.897, 10.166], [3.899, 0.0, 0.704], [5.877, -0.0, 2.031], [5.877, 1.96, 3.379], [3.898, 1.941, 4.703], [3.915, -0.0, 6.085], [5.877, 0.0, 7.44], [5.877, 1.844, 8.883], [3.9, 1.939, 10.166], [3.919, 3.918, 0.676], [5.877, 3.918, 2.028], [5.877, 5.876, 3.379], [3.898, 5.895, 4.703], [3.803, 3.918, 5.985], [5.877, 3.918, 7.434], [5.877, 5.993, 8.883], [3.9, 5.897, 10.166]]}}, "superlattice_before_relaxing": {"cell_A": [[7.836, 0.0, 0.0], [0.0, 7.836, 0.0], [0.0, 0.0, 32.942]], "symbols": ["Si", "Ge", "Ge", "Ge", "Ge", "Ge", "Si", "Ge", "Si", "Ge", "Si", "Ge", "Ge", "Ge", "Ge", "Ge", "Si", "Si", "Si", "Ge", "Ge", "Ge", "Ge", "Si", "Si", "Ge", "Ge", "Si", "Ge", "Si", "Ge", "Si", "Si", "Ge", "Ge", "Ge", "Si", "Ge", "Si", "Ge", "Si", "Si", "Si", "Ge", "Si", "Ge", "Ge", "Si", "Si", "Si", "Si", "Si", "Si", "Si", "Si", "Si", "Si", "Si", "Si", "Si", "Si", "Si", "Si", "Si", "Si", "Si", "Si", "Si", "Si", "Si", "Si", "Si", "Si", "Si", "Si", "Si", "Si", "Sn", "Si", "Si", "Si", "Si", "Si", "Si", "Si", "Si", "Si", "Si", "Si", "Si", "Si", "Si", "Si", "Si", "Si", "Si"], "positions_A": [[7.812, 0.001, 0.723], [1.97, 7.806, 2.063], [1.962, 1.964, 3.459], [7.801, 1.96, 4.843], [0.005, 0.003, 6.277], [1.972, 0.028, 7.7], [1.99, 1.957, 9.104], [0.023, 1.959, 10.479], [0.003, 3.918, 0.708], [1.97, 3.95, 2.061], [1.988, 5.873, 3.48], [0.024, 5.875, 4.85], [7.81, 3.915, 6.295], [1.971, 3.892, 7.699], [1.985, 5.881, 9.11], [7.823, 5.878, 10.502], [3.943, 0.004, 0.677], [5.867, 0.024, 2.057], [5.872, 1.934, 3.431], [3.952, 1.959, 4.842], [3.913, 7.812, 6.24], [5.864, 7.828, 7.676], [5.846, 1.986, 9.075], [3.898, 1.96, 10.478], [3.915, 3.915, 0.662], [5.867, 3.892, 2.056], [5.848, 5.903, 3.454], [3.897, 5.875, 4.847], [3.944, 3.941, 6.258], [5.865, 3.925, 7.676], [5.849, 5.849, 9.081], [3.929, 5.877, 10.5], [7.812, 0.001, 11.871], [1.97, 7.806, 13.21], [1.962, 1.964, 14.606], [7.801, 1.96, 15.991], [0.003, 3.918, 11.856], [1.97, 3.95, 13.209], [1.988, 5.873, 14.628], [0.024, 5.875, 15.998], [3.943, 0.004, 11.825], [5.867, 0.024, 13.205], [5.872, 1.934, 14.579], [3.952, 1.959, 15.99], [3.915, 3.915, 11.809], [5.867, 3.892, 13.204], [5.848, 5.903, 14.601], [3.897, 5.875, 15.995], [0.019, 0.0, 17.425], [1.959, 0.0, 18.749], [1.959, 1.94, 20.073], [0.02, 1.941, 21.424], [0.003, 0.0, 22.806], [1.959, 0.0, 24.156], [1.959, 1.956, 25.505], [0.018, 1.939, 26.887], [7.835, 3.918, 17.398], [1.959, 3.918, 18.746], [1.959, 5.896, 20.073], [0.02, 5.895, 21.424], [0.115, 3.918, 22.707], [1.959, 3.918, 24.15], [1.959, 5.88, 25.505], [0.018, 5.897, 26.887], [3.899, 0.0, 17.425], [5.877, 0.0, 18.752], [5.877, 1.96, 20.1], [3.898, 1.941, 21.424], [3.915, 0.0, 22.806], [5.877, 0.0, 24.161], [5.877, 1.844, 25.605], [3.9, 1.939, 26.887], [3.919, 3.918, 17.398], [5.877, 3.918, 18.749], [5.877, 5.876, 20.1], [3.898, 5.895, 21.424], [3.803, 3.918, 22.707], [5.877, 3.918, 24.156], [5.877, 5.993, 25.605], [3.9, 5.897, 26.887], [0.019, 0.0, 28.239], [1.959, 0.0, 29.562], [1.959, 1.94, 30.886], [0.02, 1.941, 32.238], [7.835, 3.918, 28.211], [1.959, 3.918, 29.559], [1.959, 5.896, 30.886], [0.02, 5.895, 32.238], [3.899, 0.0, 28.239], [5.877, 0.0, 29.566], [5.877, 1.96, 30.914], [3.898, 1.941, 32.238], [3.919, 3.918, 28.211], [5.877, 3.918, 29.562], [5.877, 5.876, 30.914], [3.898, 5.895, 32.238]]}, "superlattice_after_relaxing": {"cell_A": [[7.836, 0.0, 0.0], [0.0, 7.836, 0.0], [0.0, 0.0, 32.942]], "symbols": ["Si", "Ge", "Ge", "Ge", "Ge", "Ge", "Si", "Ge", "Si", "Ge", "Si", "Ge", "Ge", "Ge", "Ge", "Ge", "Si", "Si", "Si", "Ge", "Ge", "Ge", "Ge", "Si", "Si", "Ge", "Ge", "Si", "Ge", "Si", "Ge", "Si", "Si", "Ge", "Ge", "Ge", "Si", "Ge", "Si", "Ge", "Si", "Si", "Si", "Ge", "Si", "Ge", "Ge", "Si", "Si", "Si", "Si", "Si", "Si", "Si", "Si", "Si", "Si", "Si", "Si", "Si", "Si", "Si", "Si", "Si", "Si", "Si", "Si", "Si", "Si", "Si", "Si", "Si", "Si", "Si", "Si", "Si", "Si", "Sn", "Si", "Si", "Si", "Si", "Si", "Si", "Si", "Si", "Si", "Si", "Si", "Si", "Si", "Si", "Si", "Si", "Si", "Si"], "positions_A": [[7.811, -0.007, 0.663], [1.963, 7.804, 2.03], [1.957, 1.966, 3.427], [7.801, 1.96, 4.825], [0.006, 0.004, 6.266], [1.973, 0.028, 7.693], [1.99, 1.956, 9.103], [0.024, 1.96, 10.486], [-0.006, 3.927, 0.645], [1.963, 3.952, 2.018], [1.984, 5.871, 3.452], [0.026, 5.875, 4.837], [7.81, 3.914, 6.284], [1.972, 3.89, 7.693], [1.986, 5.881, 9.111], [7.823, 5.877, 10.509], [3.945, -0.001, 0.656], [5.875, 0.017, 2.026], [5.879, 1.933, 3.401], [3.952, 1.959, 4.813], [3.911, 7.813, 6.223], [5.863, 7.828, 7.668], [5.845, 1.986, 9.074], [3.896, 1.96, 10.483], [3.926, 3.921, 0.639], [5.875, 3.899, 2.031], [5.853, 5.904, 3.437], [3.895, 5.875, 4.825], [3.944, 3.94, 6.242], [5.863, 3.925, 7.668], [5.848, 5.848, 9.081], [3.929, 5.877, 10.506], [7.811, 0.002, 11.885], [1.972, 7.805, 13.227], [1.965, 1.957, 14.636], [7.798, 1.957, 16.026], [0.005, 3.917, 11.871], [1.972, 3.949, 13.235], [1.99, 5.879, 14.655], [0.014, 5.877, 16.022], [3.944, 0.005, 11.835], [5.864, 0.027, 13.223], [5.87, 1.937, 14.605], [3.956, 1.957, 16.037], [3.912, 3.914, 11.821], [5.864, 3.888, 13.216], [5.845, 5.899, 14.614], [3.905, 5.877, 16.03], [-0.014, -0.003, 17.406], [1.961, -0.0, 18.697], [1.963, 1.93, 20.053], [0.022, 1.937, 21.413], [0.005, 0.002, 22.807], [1.959, 0.002, 24.158], [1.959, 1.956, 25.508], [0.024, 1.937, 26.895], [7.827, 3.919, 17.416], [1.961, 3.917, 18.74], [1.958, 5.906, 20.054], [0.026, 5.898, 21.425], [0.119, 3.915, 22.702], [1.959, 3.917, 24.151], [1.959, 5.881, 25.507], [0.023, 5.9, 26.895], [3.931, -0.028, 17.392], [5.874, -0.012, 18.759], [5.872, 1.958, 20.096], [3.895, 1.937, 21.421], [3.913, 0.001, 22.809], [5.877, 0.001, 24.165], [5.877, 1.842, 25.614], [3.894, 1.937, 26.895], [3.926, 3.944, 17.401], [5.874, 3.929, 18.76], [5.878, 5.877, 20.117], [3.891, 5.899, 21.424], [3.799, 3.917, 22.704], [5.877, 3.918, 24.157], [5.877, 5.995, 25.614], [3.895, 5.9, 26.896], [0.032, 0.001, 28.257], [1.959, -0.0, 29.618], [1.957, 1.966, 30.929], [-0.002, 1.96, 32.267], [7.84, 3.918, 28.214], [1.959, 3.919, 29.571], [1.96, 5.872, 30.934], [-0.014, 5.878, 32.253], [3.887, 0.001, 28.258], [5.878, 0.004, 29.56], [5.88, 1.961, 30.909], [3.922, 1.96, 32.257], [3.915, 3.918, 28.216], [5.878, 3.916, 29.555], [5.878, 5.877, 30.893], [3.934, 5.878, 32.253]]}, "run_times": ["r²SCAN+rVV10 relaxation of a strained layer in VASP, 2 runs (32 atoms): 781 to 1,374 s each on 16 vCPUs (AMD EPYC, Intel Xeon).", "r²SCAN and HSE06 levels of a strained layer in VASP, 2 runs (32 atoms): 363 to 2,267 s each on 16 vCPUs (AMD EPYC, Intel Xeon).", "r²SCAN levels of a strained layer, without and with spin–orbit coupling, in VASP, 2 runs (32 atoms): 213 to 756 s each on 16 vCPUs (AMD EPYC).", "r²SCAN relaxation of the superlattice in VASP (96 atoms): 338 s on 60 vCPUs (AMD EPYC)."]}